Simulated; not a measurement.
{"material": "amorphous Sb₃₁As₁₉Se₅₀", "family": "infrared chalcogenide glasses", "design": {"base": "Se", "second": "As", "second_percent": 19, "third": "Sb", "third_percent": 31, "fourth": null, "fourth_percent": 0}, "nominal_atomic_percent": {"As": 19.0, "Sb": 31.0, "Se": 50.0}, "method": "One cell of this glass, which learned potentials quenched from the melt and DFT then relaxed. One cell's values scatter about the glass's. The melts were cooled under a load, which was chosen to bring six trial glasses near their measured densities. So fast a quench leaves more disorder than a real glass has, and the composition may really crystallise or unmix. VASP then calculated the cells in r²SCAN+rVV10 at one k-point, without spin. A cell counts as relaxed if no force is over 0.15 eV/Å. A learned potential proposes how the ions follow a strain or a field, and directions in which it slides are pinned. That can leave one cell's modulus a fifth too high. The moduli are Voigt's averages, an upper bound. Neighbours are counted within 0.4 Å of the sum of their covalent radii but not across four-membered rings, and their means are over the atoms. The mean bond length averages each kind of bond's median. The formation energy is from the elements' crystals and molecules, whose runs had their own cutoff and k-meshes, with no correction. The electrons' responses are plain r²SCAN's. The spectrum is of independent electrons on a finer mesh, with the empty bands raised by HSE06's shift. Tauc's line is fitted where α is 100,000 to 400,000 per cm. The index is at 1550 nm, from that spectrum alone. The index leaves out the defects' absorption, below the Tauc gap or under 0.25 eV in r²SCAN. A nearly gapless cell's index can be a fifth from the others'.", "check_against_measurements": {"summary": "Against measurements on chalcogenide films and glasses, this method's mean error, and its root-mean-square error in a change, were: density 3% low and 4% (32 cases, and 1 with no value); Young's modulus 14% low and 20% (32 cases); index 7% high and 11% (18 cases); dielectric constant κ 4% high and 24% (8 cases, and 2 with no value); Tauc gap 22% low and 29% (27 cases). Over amorphous materials of all sorts, they were 1% high and 2% for 50 bond lengths, and 1% high and 13% for 53 coordination numbers. Between like materials the Tauc gap did no better than predicting no change. There were too few cases to judge dielectric constant κ. No formation energy or thermal conductivity was compared.", "properties": {"density": {"bar": "met", "least_change_taken_as_resolved": "10%"}, "Young's modulus": {"bar": "missed, with an error in a change of 20%, against a bar of 13% and 44% for predicting no change", "least_change_taken_as_resolved": "22%"}, "refractive index": {"bar": "missed, with an error in a change of 11%, against a bar of 3.5% and 22% for predicting no change", "least_change_taken_as_resolved": "13%"}, "mean bond length": {"bar": "missed, with an error in a change of 2.7% among films, against a bar of 2% and 22% for predicting no change", "least_change_taken_as_resolved": "4%"}, "mean coordination number": {"bar": "missed, with an error in a change of 13% (15% among films), against a bar of 10% and 69% for predicting no change", "least_change_taken_as_resolved": "17%"}}, "failed": {"Tauc gap, between like materials": "an error in a change of 29%, against a bar of 9% and 24% for predicting no change"}}, "atoms_in_the_cell": {"As": 19, "Sb": 31, "Se": 50}, "density_g_per_cm3": 5.041, "youngs_modulus_gpa": 19.72, "mean_coordination": 2.6, "mean_bond_length_angstrom": 2.594, "formation_energy_ev_per_atom": -0.101, "static_dielectric_constant": 19.351, "refractive_index": 3.445, "tauc_gap_ev": 1.105, "bulk_modulus_gpa": 16.326, "shear_modulus_gpa": 7.592, "electronic_dielectric_constant": 10.894, "hse06_gap_between_levels_at_gamma_ev": 0.948, "failures": [], "structure_from_the_learned_potential": {"cubic_cell_side_angstrom": 14.396, "positions_angstrom": {"As": [[12.852, 12.428, 3.98], [12.399, 3.679, 4.147], [3.941, 11.16, 7.382], [13.29, 1.287, 4.53], [5.086, 1.912, 11.684], [8.909, 10.757, 6.296], [5.437, 13.12, 8.004], [7.137, 12.093, 9.446], [7.132, 12.236, 0.381], [1.827, 7.791, 0.488], [0.035, 5.12, 4.065], [8.987, 10.629, 0.065], [14.242, 6.731, 14.018], [6.745, 9.677, 8.986], [2.383, 9.347, 13.04], [5.371, 0.376, 13.623], [0.95, 8.7, 11.153], [13.29, 8.366, 12.489], [7.276, 13.524, 12.7]], "Sb": [[5.714, 0.0, 4.287], [10.99, 1.645, 7.903], [2.162, 3.528, 9.599], [0.655, 0.805, 13.359], [10.746, 9.054, 9.31], [11.659, 12.519, 7.919], [9.039, 4.648, 5.802], [0.825, 11.32, 13.955], [11.634, 9.996, 3.851], [8.279, 14.208, 1.818], [2.097, 9.686, 5.241], [1.646, 13.859, 3.151], [0.413, 4.656, 11.972], [12.542, 7.325, 1.648], [11.871, 13.158, 0.288], [7.374, 7.24, 3.246], [9.728, 4.766, 1.528], [5.756, 8.955, 12.529], [0.994, 13.721, 6.871], [3.667, 5.803, 0.117], [9.421, 6.31, 11.908], [4.611, 10.667, 2.306], [6.203, 6.555, 9.445], [1.65, 3.036, 2.226], [11.024, 2.111, 12.039], [1.858, 4.466, 5.896], [6.142, 3.577, 3.371], [7.857, 3.267, 9.659], [3.517, 0.105, 10.321], [12.299, 6.217, 11.213], [13.702, 7.259, 5.557]], "Se": [[8.778, 6.171, 9.201], [8.994, 10.668, 3.893], [6.82, 9.518, 6.572], [6.19, 5.662, 4.975], [11.645, 4.354, 6.3], [10.311, 0.825, 0.523], [11.621, 3.362, 9.796], [4.144, 8.7, 3.907], [7.07, 13.356, 6.258], [5.449, 8.638, 0.754], [4.361, 9.613, 9.193], [0.262, 4.082, 7.937], [8.318, 9.485, 12.429], [2.113, 6.617, 11.031], [13.494, 14.255, 8.579], [12.448, 7.153, 8.846], [5.549, 4.14, 8.81], [13.698, 1.071, 2.187], [8.439, 2.32, 7.308], [9.864, 6.458, 3.724], [10.121, 14.108, 9.42], [1.951, 11.288, 1.987], [1.995, 11.978, 8.556], [12.492, 10.92, 9.759], [10.441, 11.825, 12.981], [3.506, 4.984, 2.626], [3.14, 1.512, 8.13], [0.175, 8.804, 3.645], [12.919, 3.128, 13.487], [12.16, 9.875, 1.287], [13.04, 13.806, 12.441], [10.508, 8.958, 6.718], [7.249, 5.557, 1.215], [2.387, 13.116, 12.99], [1.703, 2.101, 4.744], [3.195, 0.915, 1.698], [6.851, 1.699, 0.66], [8.787, 2.892, 3.884], [3.686, 12.841, 4.733], [9.119, 3.872, 12.835], [5.196, 2.217, 5.449], [1.112, 1.244, 10.772], [2.353, 3.722, 13.604], [6.087, 6.336, 12.059], [13.93, 11.632, 6.008], [11.235, 14.073, 4.628], [1.601, 7.656, 6.817], [10.404, 6.995, 0.217], [6.763, 0.95, 10.254], [5.756, 12.112, 11.424]]}}, "structure_relaxed_by_dft": {"cubic_cell_side_angstrom": 14.443, "positions_angstrom": {"As": [[12.93, 12.523, 4.073], [12.459, 3.673, 4.137], [4.018, 11.113, 7.354], [13.323, 1.274, 4.546], [5.055, 1.938, 11.572], [8.907, 10.73, 6.448], [5.568, 13.091, 7.928], [7.242, 12.051, 9.415], [7.035, 12.314, 0.312], [1.862, 7.816, 0.545], [0.031, 5.126, 4.119], [8.93, 10.684, 0.057], [14.271, 6.676, 14.271], [6.758, 9.62, 9.085], [2.355, 9.361, 13.111], [5.322, 0.428, 13.57], [0.87, 8.764, 11.235], [13.339, 8.26, 12.632], [7.242, 13.612, 12.668]], "Sb": [[5.733, 0.073, 4.293], [11.114, 1.581, 7.908], [2.087, 3.635, 9.66], [0.468, 1.029, 13.429], [10.822, 9.019, 9.446], [11.784, 12.512, 8.003], [9.006, 4.521, 5.832], [0.874, 11.423, 14.022], [11.64, 10.143, 3.949], [8.196, 14.318, 1.727], [2.076, 9.733, 5.252], [1.663, 13.958, 3.211], [0.711, 4.903, 11.937], [12.558, 7.494, 1.742], [11.839, 13.211, 0.327], [7.357, 7.284, 3.223], [9.774, 4.874, 1.639], [5.712, 8.956, 12.622], [1.111, 13.768, 6.951], [3.736, 5.872, 0.128], [9.443, 6.308, 11.918], [4.569, 10.8, 2.389], [6.281, 6.528, 9.36], [1.682, 3.052, 2.177], [11.036, 2.071, 11.99], [1.836, 4.482, 6.004], [6.124, 3.604, 3.376], [7.932, 3.189, 9.617], [3.4, 0.065, 10.388], [12.338, 6.109, 11.301], [13.728, 7.294, 5.538]], "Se": [[8.864, 6.135, 9.23], [9.029, 10.756, 4.035], [6.871, 9.399, 6.67], [6.155, 5.717, 4.947], [11.637, 4.372, 6.26], [10.282, 0.849, 0.474], [11.596, 3.377, 9.769], [4.199, 8.806, 3.958], [7.134, 13.28, 6.129], [5.411, 8.727, 0.793], [4.379, 9.646, 9.26], [0.17, 4.079, 7.965], [8.28, 9.502, 12.493], [2.201, 6.794, 10.826], [13.637, 14.222, 8.684], [12.549, 7.166, 8.967], [5.645, 4.109, 8.733], [13.789, 1.02, 2.189], [8.558, 2.17, 7.283], [9.841, 6.518, 3.788], [10.251, 14.169, 9.514], [1.896, 11.353, 2.1], [2.057, 11.931, 8.546], [12.549, 10.92, 9.879], [10.429, 11.848, 13.038], [3.509, 5.0, 2.626], [3.014, 1.284, 8.112], [0.287, 8.707, 3.607], [13.017, 3.092, 13.365], [12.081, 10.028, 1.393], [13.081, 13.816, 12.562], [10.602, 9.038, 6.838], [7.288, 5.608, 1.201], [2.401, 13.18, 13.094], [1.731, 2.166, 4.697], [3.239, 0.923, 1.707], [6.831, 1.772, 0.519], [8.786, 2.886, 3.831], [3.749, 12.907, 4.769], [9.174, 3.861, 12.814], [5.247, 2.262, 5.525], [1.098, 1.334, 10.862], [2.605, 3.751, 13.535], [6.037, 6.365, 11.998], [13.941, 11.62, 6.08], [11.267, 14.166, 4.666], [1.545, 7.727, 6.868], [10.491, 7.031, 0.217], [6.731, 0.917, 10.171], [5.78, 12.175, 11.333]]}}, "run_times": ["melt and quench on a learned NEP in LAMMPS, and an anneal on PET-MAD-S 1.6, 6 runs (100 atoms): 1,174 to 1,238 s each on 4 vCPUs (AMD EPYC).", "r²SCAN+rVV10 relaxation in VASP, 6 runs (100 atoms): 496 to 971 s each on 16 vCPUs (AMD EPYC, Intel Xeon).", "r²SCAN response to a field in VASP, with no result: 7,805 s on 16 vCPUs (AMD EPYC).", "r²SCAN+rVV10 elastic constants in VASP, 6 runs (100 atoms): 803 to 1,660 s each on 16 vCPUs (AMD EPYC, Intel Xeon).", "HSE06 levels in VASP, 4 runs (100 atoms): 184 to 259 s each on 16 vCPUs (AMD EPYC, Intel Xeon).", "r²SCAN optical spectrum in VASP, 4 runs (100 atoms): 326 to 709 s each on 16 vCPUs (AMD EPYC, Intel Xeon).", "r²SCAN response to a field in VASP, 3 runs (100 atoms): 2,369 to 5,423 s each on 16 vCPUs (AMD EPYC).", "r²SCAN+rVV10 force constants in VASP, 2 runs (100 atoms): 529 to 583 s each on 16 vCPUs (AMD EPYC)."]}